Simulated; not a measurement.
{"formula": "Cu2ZnSnS4", "space_group": "Pmn2_1", "property": "point defect", "of": {"defect": "Er on Cu's site"}, "method": {"name": "r²SCAN supercell at one k-point, searched from several starting structures in PBEsol, corrected for its size, and set against HSE06's band edges, with the 4f electrons of Er held in the core, as many as Er³⁺ has", "program": "VASP 6.6.1, with our DFT code for the band edges and the permittivity, and pydefect 0.10.1 for the correction", "known_error": "This sort of defect wasn't checked systematically, but donors' levels deeper than 0.1 eV were 0.4 eV from measured ones on average, and anion vacancies' 0.6 eV; any level at which the 4f shell of Er gains or loses an electron is missing, and so is any charge that needs one; formation energies were 0.5 eV off for Schottky and Frenkel pairs, nearly all in halides, and a like calculation of neutral oxygen vacancies was 0.8 eV off."}, "notes": ["Charges from +2 to 0 were calculated, in a supercell of 64 atoms whose images lie 11.9 Å apart. There, at one mean-value k-point, away from Γ, VASP relaxed nine defect structures with PBEsol, and then, with r²SCAN, the best at each charge that the defect held. A relaxation stops, often at its first step in the second functional, once it is predicted to gain under 4 meV more in the first or 8 meV in the second, and that gain is counted. One that runs out of steps may have up to 50 meV left. The size correction (after Kumagai and Oba) uses a static permittivity of 9.9 to 11.2 by axis, from our DFT code's perturbation theory with r²SCAN. That functional gives this crystal a direct gap of only 0.39 eV, so the permittivity is a rough one, from a coarse k-mesh that avoids the points of high symmetry.", "The remaining notes are on the crystal's structure and ground state.", "A real form can lie above another if it is made at high pressure or temperature. DFT can also misrank two forms, as r²SCAN puts rutile above anatase, and hcp Co above bcc.", "r²SCAN puts Cu's and Ag's filled d levels too high, so such a compound's gap is typically 0.6 to 1.1 eV too narrow, and can close."], "caution": "Some of these results are doubtful; see the notes after them.", "structure": {"cell": {"a": 7.607, "b": 6.615, "c": 6.304}, "sites": [["Cu", "4b", 0.2508, 0.1683, 0], ["Zn", "2a", 0, 0.3341, 0.4953], ["Sn", "2a", 0, 0.664, 0.9957], ["S", "2a", 0, 0.3177, 0.867], ["S", "2a", 0, 0.671, 0.383], ["S", "4b", 0.2432, 0.1554, 0.3628]], "relaxed_in": "r²SCAN", "starting_structure": "a calculated one from the Materials Project"}, "values": {"host_band_gap_eV": 1.22, "stable_charges": [2, 0], "further_charges_may_be_stable": true, "transition_levels": [{"charges": "+2/0", "above_valence_band_eV": 0.61, "below_conduction_band_eV": 0.61}], "formation_energy_with_fermi_level_at_valence_band_top_eV": {"+2": 1.07, "+1": 1.94, "0": 2.29}, "formation_energy_with_fermi_level_in_mid_gap_eV": 2.29, "growth_for_these_energies": {"favours_the_defect": "most", "chemical_potentials_from_elements_at_0_K_eV": {"Er": -4.76, "Cu": 0.0}, "in_equilibrium_with": ["the phases into which the crystal would decompose, in its place", "elemental Cu", "solid SnS from the Materials Project", "solid ZnS from the Materials Project", "solid Er₂S₃ (structure by analogy)"]}, "capture_of_a_carrier": {"charge_before": 1, "captures": "hole", "zero_phonon_line_eV": 0.86, "relaxation_energy_eV": 0.4, "mean_phonon_energy_meV": 25, "huang_rhys_factor": 15.8, "classical_barrier_to_nonradiative_capture_eV": 0.13, "emission_peak_if_radiative_eV": 0.46, "emission_width_at_300_K_eV": 0.35}}, "ground_state": {"method": "r²SCAN", "program": "our DFT code", "energy_above_hull_meV_per_atom": 10, "magnetic_order": "none"}, "notes_on_the_results": {"notes": ["Aligned by the mean electrostatic potential, HSE06's valence-band top lies 0.68 eV below r²SCAN's, and its conduction-band bottom 0.13 eV above r²SCAN's, whose gap is 0.41 eV with the supercell's settings. These values leave out spin–orbit coupling, which hardly changes the ground state's gap. Unless it is said below, a deep level stays put while those edges move, so its depth changes by that edge's shift.", "The level (+2/0) takes more than one electron at once (negative U), and there the charge +1 lies 0.25 eV higher.", "At a charge of +2, it has 4 S at 2.53 to 2.58 Å, where Cu had 4 S at 2.30 Å. At a charge of 0, it has 5 S at 2.56 to 2.91 Å, where Cu had 4 S at 2.30 Å, and lies 0.7 Å off the site, and one S atom has moved 0.9 Å towards the defect's site.", "These energies put the crystal 10 meV per atom above its competing phases of other formulas, which is within the functional's error, so it is taken as level with them, which narrows the chemical potentials' range or fixes them.", "At a charge of +1 the defect can capture a hole from the valence-band top, which frees 0.86 eV. The atoms then move, by 4.5 amu^½ Å in mass-weighted distance, and give 0.40 eV to phonons, so the emission peaks at 0.46 eV. By the forces that set off that motion, the phonons' mean energy is 25 meV, and so the Huang–Rhys factor is 16. That makes the band 0.24 eV wide at half its height in the cold, and 0.35 eV at 300 K. The two states' parabolas cross 0.13 eV up, which is the classical barrier to capture without light. Any error in HSE06's gap passes into these energies. This capture is at the level (+2/+1), 0.86 eV above the valence-band top and 0.36 eV below the conduction-band bottom. That isn't among the levels above, since the state at a charge of +1 misses being stable by 0.25 eV where it comes nearest. In that state, with one unpaired electron and 48% of the atoms' spin on one Sn and three S, it has 4 S at 2.56 to 2.59 Å, where Cu had 4 S at 2.30 Å, and lies 0.4 Å off the site. Stiff modes rule the phonons' mean energy, so the Huang–Rhys factor is a lower bound. This isn't the light of a transition within Er's own d or f shells, which wasn't calculated. In our tests in GaN, this method's emission peaks were 0.15 to 0.9 eV too low.", "The 4f electrons of Er are held in the core, so any band edge, level or trapping that they would bring is left out. No run was made at a negative charge, since the search stops where PBEsol shows no level of the defect's own for more electrons, so such a state isn't ruled out. Not every starting structure settled in the search for a distortion that traps an electron at a charge of +2, so a lower state at a charge of +1 may have been missed.", "The level (+2/0) lies inside r²SCAN's own valence band, and would leave the gap if it moved with that edge to HSE06's. Only the nearest neighbours are listed, so longer bonds may be left out.", "The remaining notes are on the crystal's structure and ground state.", "Another structure of this formula, a measured one (COD 4328658) in space group I-4, lies 8 meV per atom below the crystal."]}, "run_times": {"this_property": ["Our DFT code, r²SCAN single point (16 atoms, 36 k-points): 27 s on 4 vCPUs (Intel Xeon).", "Our DFT code, HSE06 single point (16 atoms, 54 k-points): 2.9 min on 16 vCPUs (AMD EPYC).", "Our DFT code, r²SCAN single point with band energies (16 atoms, 64 k-points, bands at 4 k-points): 48 s on 4 vCPUs (Intel Xeon).", "Our DFT code, r²SCAN DFPT permittivity and Born charges with their ground state (16 atoms, 36 k-points): 5.3 min on 16 vCPUs (AMD EPYC).", "Our DFT code, r²SCAN DFPT Γ-point phonons with their ground state (16 atoms, 36 k-points): 75 min on 16 vCPUs (AMD EPYC).", "pydefect, finite-size charge corrections, 8 runs: 2 to 3 s each on 4 vCPUs, summing to 19 s.", "Its runs, timed or not, include those on the perfect crystal, and any on an element, but not those behind its hull of competing phases."]}}